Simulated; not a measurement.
{"material": "amorphous Al₀.₇Ta₀.₃O₁.₈ on SiGe₃", "family": "amorphous insulators on silicon, germanium and other cubic channels", "design": {"channel": "SiGe3", "host": "Al", "guest": "Ta", "share": 0.3, "nitrogen": 0}, "what": "one cell of amorphous Al₀.₇Ta₀.₃O₁.₈", "formula": "Al28Ta12O72", "method": "Quenched from the melt with the learned potential PET-MAD, which also gave the vibrations, and relaxed with its cell in r²SCAN (our DFT code). The gap with vibrations is from one snapshot, so its difference from the gap at rest is noisy. A gap is at Γ. It passes over one filled level for every 20 anions, and up to as many empty ones that are spread over fewer than ten atoms. The number of empty levels that are passed over is 3 in r²SCAN, 1 in HSE06, and in dielectric-dependent PBE0 1 at rest and 4 in the snapshot. So those four gaps may not all end on the same level. With 1 empty level passed over in each, and the same filled ones, the gaps would be 4.34, 5.53, 7.19 and 6.74 eV. Our DFT code is version 0.2.0, and VASP is version 6.6.1, in our patched build r10. PET-MAD gives forces in two ways, as the gradient of its energy and by a quicker direct prediction, which needn't agree with it. This cell was quenched with the gradient, and the glasses in the method's own check against measurements with the direct forces. The optical permittivity is from r²SCAN in VASP.", "check_against_measurements": {"summary": "This method failed its check, against internal photoemission from one group on 12 channels and photoemission from seven groups on silicon. Between channels, a change in the insulator's conduction edge over the channel's valence edge was 0.68 eV off (root mean square), where 0.5 was allowed and predicting no change gives 0.70. A change of insulator was 0.69 eV off for electrons, against 0.64, and 0.87 for holes, against 0.92. Without silica, both were about twice as far off as predicting no change. Against internal photoemission, the conduction edges of insulators other than silica lay 0.5 eV too low on silicon, on average, and 0.5 eV too high on germanium. Barriers for holes were 0.7 eV too high on average, and Al₂O₃'s and HfO₂'s on silicon 0.9 to 2.3 eV too high. Nine of the alloy channels weren't compared, SiGe among them. The channel's gap, which the barrier for electrons subtracts, is unchecked, as are the density, the permittivity and the bonds.", "properties": {}}, "caveats": ["By our own rule, a cell is partly crystallised if its cations' strongest Bragg peak is over half a perfect crystal's. Glassy ones have 0.15 to 0.4 of it, and some lie between.", "The hybrid's gaps of these glasses can miss those of real films by about 2 eV either way. Silica's is 9.9 eV against a measured 8.9 (Afanas'ev and Stesmans, 2000)."], "quench_ps": 14.1, "partly_crystallised": false, "density_g_cm3": 4.575, "optical_permittivity_zz": 2.949, "gap_ev": {"r2scan": 4.485, "hse06": 5.525, "dielectric_dependent_pbe0": 7.186, "dielectric_dependent_pbe0_with_vibrations": null}, "cations": {"Al": {"anions_around": 4.429, "median_bond_angstrom": 1.789}, "Ta": {"anions_around": 5.417, "median_bond_angstrom": 1.944}}, "largest_force_left_ev_angstrom": 0.063, "structure_from_learned_potential": {"lattice_angstrom": [[11.421, 0.0, 0.0], [0.0, 11.421, 0.0], [0.0, 0.0, 11.421]], "sites_fractional": [["O", 0.1465, 0.6967, 0.2029], ["O", 0.7477, 0.1195, 0.8466], ["O", 0.5953, 0.6917, 0.9878], ["O", 0.2685, 0.4282, 0.4975], ["Al", 0.2453, 0.1737, 0.8382], ["Al", 0.2613, 0.9713, 0.3818], ["Al", 0.1898, 0.5133, 0.3852], ["Al", 0.9406, 0.706, 0.0225], ["O", 0.5137, 0.477, 0.3085], ["O", 0.7386, 0.791, 0.8083], ["O", 0.9577, 0.3561, 0.1406], ["Al", 0.1737, 0.8222, 0.6278], ["O", 0.3471, 0.2609, 0.9189], ["O", 0.0591, 0.0103, 0.1793], ["O", 0.1717, 0.3057, 0.8014], ["Ta", 0.169, 0.1045, 0.0963], ["Al", 0.5854, 0.3769, 0.2143], ["O", 0.8468, 0.954, 0.7326], ["O", 0.194, 0.2576, 0.1364], ["Al", 0.3981, 0.9739, 0.7724], ["O", 0.8451, 0.7121, 0.3601], ["Al", 0.7991, 0.5662, 0.3944], ["O", 0.516, 0.1056, 0.0102], ["Al", 0.3712, 0.4456, 0.6166], ["O", 0.0891, 0.3855, 0.3688], ["O", 0.0589, 0.4893, 0.6929], ["Al", 0.9572, 0.3531, 0.2944], ["O", 0.1652, 0.8478, 0.0187], ["O", 0.377, 0.9188, 0.9221], ["O", 0.8424, 0.9943, 0.2799], ["O", 0.4381, 0.4639, 0.9128], ["O", 0.0247, 0.7256, 0.6177], ["O", 0.1139, 0.2517, 0.5611], ["Al", 0.7416, 0.239, 0.9377], ["O", 0.6971, 0.8162, 0.2096], ["O", 0.2223, 0.8754, 0.2682], ["O", 0.2875, 0.4868, 0.7391], ["O", 0.9134, 0.199, 0.3165], ["O", 0.8529, 0.6179, 0.7578], ["Al", 0.909, 0.5149, 0.6583], ["Ta", 0.6976, 0.9649, 0.8325], ["Ta", 0.7601, 0.1482, 0.2354], ["O", 0.3127, 0.0445, 0.1296], ["Ta", 0.4733, 0.6004, 0.4041], ["O", 0.6212, 0.5452, 0.8205], ["O", 0.6919, 0.4373, 0.1197], ["O", 0.7696, 0.1803, 0.0807], ["O", 0.4152, 0.98, 0.3694], ["Ta", 0.6622, 0.7696, 0.5132], ["O", 0.4564, 0.3204, 0.1393], ["Ta", 0.0396, 0.303, 0.6934], ["Al", 0.2936, 0.4022, 0.8712], ["Ta", 0.1828, 0.566, 0.0991], ["O", 0.8056, 0.7801, 0.5845], ["O", 0.8479, 0.4638, 0.2967], ["O", 0.3113, 0.2591, 0.3465], ["O", 0.5171, 0.7528, 0.3648], ["Al", 0.9667, 0.7051, 0.4699], ["Al", 0.2009, 0.7472, 0.3564], ["O", 0.9579, 0.7819, 0.8915], ["Ta", 0.2706, 0.7775, 0.9149], ["Al", 0.4316, 0.9908, 0.0494], ["O", 0.2434, 0.4726, 0.2254], ["Al", 0.1983, 0.2908, 0.4402], ["O", 0.3132, 0.6319, 0.3677], ["O", 0.8928, 0.5651, 0.5152], ["O", 0.3127, 0.8559, 0.7141], ["Ta", 0.9901, 0.0338, 0.3734], ["O", 0.4436, 0.5771, 0.5663], ["O", 0.6817, 0.9237, 0.9875], ["O", 0.9967, 0.866, 0.3798], ["Al", 0.1729, 0.5867, 0.7142], ["Al", 0.3124, 0.3235, 0.2118], ["O", 0.5358, 0.7745, 0.6123], ["O", 0.0613, 0.9122, 0.6989], ["Al", 0.1038, 0.8501, 0.164], ["O", 0.8867, 0.3635, 0.666], ["O", 0.1624, 0.6907, 0.8291], ["O", 0.9473, 0.8034, 0.1422], ["Al", 0.3957, 0.7184, 0.6668], ["Al", 0.4977, 0.6057, 0.9088], ["Ta", 0.5487, 0.9191, 0.3017], ["Al", 0.9686, 0.0324, 0.6757], ["Al", 0.6245, 0.8124, 0.0748], ["Al", 0.8455, 0.8339, 0.2587], ["O", 0.9924, 0.1595, 0.7514], ["O", 0.4813, 0.3665, 0.6827], ["O", 0.3193, 0.0946, 0.7381], ["O", 0.6604, 0.9114, 0.4317], ["Al", 0.4784, 0.249, 0.9968], ["O", 0.4946, 0.8788, 0.1389], ["O", 0.8325, 0.3672, 0.9386], ["Al", 0.7311, 0.6451, 0.8652], ["O", 0.2054, 0.4607, 0.9798], ["O", 0.2201, 0.8569, 0.4819], ["O", 0.5524, 0.9736, 0.7614], ["O", 0.6218, 0.0543, 0.2479], ["Al", 0.5488, 0.4067, 0.8107], ["O", 0.0142, 0.573, 0.0626], ["O", 0.1548, 0.0978, 0.9368], ["O", 0.8134, 0.6186, 0.9993], ["O", 0.9438, 0.0553, 0.5248], ["Ta", 0.9105, 0.7912, 0.7372], ["O", 0.6574, 0.6057, 0.4526], ["O", 0.1512, 0.0811, 0.3888], ["Ta", 0.8481, 0.4562, 0.0718], ["O", 0.2492, 0.6788, 0.6177], ["O", 0.4106, 0.6928, 0.82], ["O", 0.6721, 0.2736, 0.2895], ["O", 0.6016, 0.3017, 0.9123], ["O", 0.3097, 0.6626, 0.0288], ["O", 0.0987, 0.6393, 0.4125]]}, "structure_after_r2scan": {"lattice_angstrom": [[10.985, 0.051, 0.131], [0.051, 11.687, 0.008], [0.131, 0.008, 11.533]], "sites_fractional": [["O", 0.1545, 0.6927, 0.2037], ["O", 0.7477, 0.1173, 0.8478], ["O", 0.5926, 0.6907, 0.9881], ["O", 0.2722, 0.4374, 0.4988], ["Al", 0.2364, 0.1765, 0.8429], ["Al", 0.2609, 0.9616, 0.3824], ["Al", 0.1881, 0.5192, 0.3851], ["Al", 0.9437, 0.7129, 0.022], ["O", 0.5229, 0.482, 0.3042], ["O", 0.731, 0.7943, 0.8043], ["O", 0.9574, 0.3816, 0.1513], ["Al", 0.1741, 0.8175, 0.6267], ["O", 0.344, 0.2615, 0.9167], ["O", 0.0599, 0.0027, 0.1797], ["O", 0.1636, 0.3072, 0.8035], ["Ta", 0.1652, 0.1072, 0.1025], ["Al", 0.5919, 0.3803, 0.2093], ["O", 0.8402, 0.9538, 0.7281], ["O", 0.1886, 0.256, 0.1481], ["Al", 0.3903, 0.9748, 0.7728], ["O", 0.8326, 0.7053, 0.3665], ["Al", 0.7989, 0.5572, 0.4084], ["O", 0.5153, 0.1079, 0.0039], ["Al", 0.3747, 0.4509, 0.6205], ["O", 0.0882, 0.3925, 0.3717], ["O", 0.0551, 0.4863, 0.696], ["Al", 0.9518, 0.3516, 0.3014], ["O", 0.1688, 0.8325, 0.0187], ["O", 0.379, 0.9184, 0.9204], ["O", 0.8393, 0.9954, 0.2727], ["O", 0.434, 0.4608, 0.9133], ["O", 0.0335, 0.7176, 0.6292], ["O", 0.1131, 0.2591, 0.5612], ["Al", 0.752, 0.2383, 0.9321], ["O", 0.7002, 0.8166, 0.2047], ["O", 0.2251, 0.8692, 0.2692], ["O", 0.2832, 0.4899, 0.7412], ["O", 0.9178, 0.1951, 0.3068], ["O", 0.8521, 0.6253, 0.7622], ["Al", 0.9013, 0.5158, 0.6672], ["Ta", 0.6918, 0.9687, 0.8313], ["Ta", 0.7598, 0.1453, 0.2245], ["O", 0.3128, 0.0428, 0.1268], ["Ta", 0.4804, 0.5984, 0.4054], ["O", 0.622, 0.5454, 0.8279], ["O", 0.7048, 0.4415, 0.1152], ["O", 0.7819, 0.1812, 0.0726], ["O", 0.4186, 0.9729, 0.3732], ["Ta", 0.6725, 0.7685, 0.5029], ["O", 0.4589, 0.3239, 0.1353], ["Ta", 0.0314, 0.3043, 0.6945], ["Al", 0.2873, 0.4015, 0.8699], ["Ta", 0.1944, 0.5686, 0.0967], ["O", 0.8225, 0.783, 0.5758], ["O", 0.828, 0.4362, 0.3373], ["O", 0.3147, 0.2666, 0.3486], ["O", 0.5275, 0.7473, 0.3635], ["Al", 0.9569, 0.7072, 0.4846], ["Al", 0.1997, 0.7445, 0.3557], ["O", 0.9538, 0.7936, 0.8947], ["Ta", 0.2755, 0.7753, 0.9039], ["Al", 0.437, 0.9897, 0.0449], ["O", 0.2483, 0.4753, 0.2242], ["Al", 0.2025, 0.3063, 0.4452], ["O", 0.3144, 0.6318, 0.3698], ["O", 0.8914, 0.5685, 0.5275], ["O", 0.3079, 0.8525, 0.7222], ["Ta", 0.9838, 0.0341, 0.3708], ["O", 0.4482, 0.578, 0.5687], ["O", 0.6706, 0.9201, 0.9835], ["O", 0.9809, 0.8659, 0.3767], ["Al", 0.1656, 0.5909, 0.7104], ["Al", 0.311, 0.3261, 0.2133], ["O", 0.5424, 0.7778, 0.6052], ["O", 0.0562, 0.9109, 0.6896], ["Al", 0.1093, 0.8466, 0.1638], ["O", 0.8729, 0.3679, 0.6738], ["O", 0.1605, 0.6866, 0.8315], ["O", 0.9498, 0.7999, 0.1462], ["Al", 0.4061, 0.7129, 0.6644], ["Al", 0.4843, 0.603, 0.9208], ["Ta", 0.5541, 0.9157, 0.2952], ["Al", 0.9639, 0.0331, 0.6695], ["Al", 0.6238, 0.8084, 0.0736], ["Al", 0.8493, 0.8325, 0.2676], ["O", 0.988, 0.1581, 0.7436], ["O", 0.4863, 0.3713, 0.6861], ["O", 0.3044, 0.091, 0.7427], ["O", 0.6716, 0.9069, 0.4207], ["Al", 0.4788, 0.2498, 0.9947], ["O", 0.49, 0.8765, 0.1379], ["O", 0.8522, 0.3601, 0.929], ["Al", 0.7227, 0.653, 0.8686], ["O", 0.2021, 0.4555, 0.9866], ["O", 0.2175, 0.8504, 0.4811], ["O", 0.5485, 0.9788, 0.7524], ["O", 0.6166, 0.0513, 0.2363], ["Al", 0.5533, 0.4105, 0.8134], ["O", 0.0215, 0.5824, 0.0551], ["O", 0.1445, 0.1047, 0.9457], ["O", 0.816, 0.6237, 0.9949], ["O", 0.9355, 0.0572, 0.522], ["Ta", 0.9096, 0.794, 0.7412], ["O", 0.6557, 0.6019, 0.4677], ["O", 0.1503, 0.0699, 0.3849], ["Ta", 0.8599, 0.4617, 0.0512], ["O", 0.2557, 0.6798, 0.6199], ["O", 0.4194, 0.6914, 0.8153], ["O", 0.6672, 0.267, 0.2772], ["O", 0.6079, 0.3048, 0.9122], ["O", 0.3296, 0.6549, 0.0151], ["O", 0.0915, 0.6432, 0.4141]]}, "notes_on_the_results": {"why_null": "Values of dielectric_dependent_pbe0_with_vibrations that aren't known to be sound are left out."}, "run_times": ["r²SCAN and HSE06 on the channel's crystal in our DFT code (8 atoms): 227 s on 16 vCPUs (AMD EPYC).", "melt and quench of the insulator on the channel with PET-MAD, 10 runs (244 atoms): 523 to 1,383 s each on 16 vCPUs (Intel Xeon).", "r²SCAN relaxation of the stack in our DFT code, 10 runs (244 atoms): 176 to 555 s each on 16 vCPUs (AMD EPYC, Intel Xeon).", "melt, quench and vibrations of the glass with PET-MAD, on its energy's gradient, 6 runs (112 atoms): 3,404 to 3,529 s each on 4 vCPUs (AMD EPYC).", "r²SCAN relaxation of the glass in our DFT code, 6 runs (112 atoms): 133 to 341 s each on 16 vCPUs (AMD EPYC, Intel Xeon).", "levels of the glass in our DFT code, once with HSE06 and twice with dielectric-dependent PBE0, 6 runs (112 atoms): 190 to 817 s each on 16 vCPUs (AMD EPYC, Intel Xeon)."]}